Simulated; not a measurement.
{"formula": "La8Sb4AsTe3", "space_group": "R-3m", "property": "plasma frequency and Fermi velocity", "method": {"name": "r²SCAN+rVV10", "program": "The DFT code and BoltzTraP2 26.3.1", "known_error": "In our tests on 28 metals, its plasma frequencies missed the measured ones by 13% in the median and were mostly too high, most of all in the magnets Fe and FeSn, at 1.7 and 2.6 times the measured."}, "notes": ["BoltzTraP2 interpolated the bands from 344 irreducible k-points. The sums over the Fermi surface are at 300 K, without spin–orbit coupling. The plasma frequency is Drude's, unscreened. All electrons are taken to have one mean free path λ, which isn't calculated. Correlations that make electrons heavier are left out."], "values": {"plasma_frequency_eV": 3.54, "rms_fermi_velocity_1e5_m_per_s": 6.59, "resistivity_times_mean_free_path_1e-16_ohm_m2": 26.4, "lowest_plasma_frequency_eV": 3.52, "highest_plasma_frequency_eV": 3.56, "resistivity_times_mean_free_path_along_best_axis_1e-16_ohm_m2": 26.3, "resistivity_times_mean_free_path_along_worst_axis_1e-16_ohm_m2": 26.5}, "structure": {"cell": {"a": 9.149, "c": 22.332}, "sites": [["La", "6c", 0, 0, 0.2527], ["La", "18h", 0.1611, 0.8389, 0.5831], ["Sb", "3a", 0, 0, 0], ["Sb", "9e", 0.5, 0, 0], ["As", "3b", 0, 0, 0.5], ["Te", "9d", 0.5, 0, 0.5]], "relaxed_in": "r²SCAN+rVV10", "starting_structure": "a calculated one from the Alexandria database"}, "ground_state": {"method": "r²SCAN+rVV10", "program": "dft", "energy_above_hull_meV_per_atom": 18, "magnetic_order": "none"}, "notes_on_the_results": {"notes": ["The plasma frequency is 3.52 eV in the ab plane and 3.56 along c, with a root mean square of 3.54. On their own k-mesh, these sums have 0.37 states per eV and atom at the Fermi level.", "The resistivity times λ is 26.5 × 10⁻¹⁶ Ω m² in the ab plane and 26.3 along c, with a harmonic mean of 26.4."]}, "run_times": {"this_property": ["r²SCAN+rVV10 single point with band energies, 7 runs (16 atoms, 108 k-points): from 16 s (bands at 19 k-points) to 80 s (bands at 320 k-points) on 16 vCPUs, summing to 5.1 min.", "BoltzTraP2, band interpolation and Boltzmann transport, 4 runs (16 atoms): from 2 s (4 bands, 19 irreducible k-points) to 3 s (6 bands, 344 irreducible k-points) on 4 vCPUs (Intel Xeon), summing to 11 s.", "Together these used 82 vCPU-minutes."]}}